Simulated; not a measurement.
{"material": "C2/m Ni₃Sn₄(100) on Cmcm FeAl₆(001)", "family": "joints between two conductors", "design": {"substrate": "FeAl6", "film": "Ni3Sn4", "fit": 1}, "method": "One abrupt interface between two stoichiometric slabs in vacuum, at 0 K, with the film strained to the substrate. Indices are on the axes of each space group's standard setting. Each crystal was relaxed beforehand in r²SCAN+rVV10 in VASP. The learned potential PET-MAD ranked its faces and endings, and with D3 chose the arrangement, and but for magnetic metals and some other magnets set the film's thinning and inner displacements and each slab's far face, which DFT holds as they are. r²SCAN+rVV10 in our DFT code (PAW, 480 eV, dipole correction) relaxed up to 6 Å on each side of the interface, and the same atoms of each slab alone, for up to three pairs of endings. The values are those of the pair with the highest work of separation less the cost of its two cuts, which is the potential's less what the bare slabs gain in DFT.", "check_against_measurements": {"summary": "The works were compared with published values for 30 pairs. The 6 pairs of solid elements, whose values rest on estimated surface energies, were 0.27 J/m² off (root mean square), but the 24 of a metal on a carbide, nitride or boride, mostly measured as liquid drops and then raised by 28% (the median by which the solid metals' calculated surface energies exceed their liquids' measured surface tensions), were 1.3 J/m² too high on average, and their differences hardly beat predicting none (1.15 against 1.26 J/m²). The work functions of 41 faces, nearly all of elements, were 0.31 eV off, and 0.11 eV too low on average. Works between other compounds, and the distance, are unchecked. About a fifth of the library was added after this comparison: most of its magnets, ordered alloys and semimetals, every crystal of over 24 atoms, and those with Pr, Nd or a noble gas.", "properties": {"work of separation": {"bar": "missed, with an error in a change of 1.18 J/m², against a bar of 0.45 and 1.44 for predicting no change", "least_change_taken_as_resolved": "1.45 J/m²"}, "contact potential": {"bar": "missed, with an error in a change of 0.41 eV, against a bar of 0.30 and 0.82 for predicting no change", "least_change_taken_as_resolved": "0.45 eV"}}}, "warnings": ["Nothing tests how far the two crystals would react in time, or whether this interface could be grown. Other faces, endings or oxygen contents can give very different values."], "caution": "Some of these results are doubtful; see the notes after them.", "substrate": {"formula": "FeAl6", "space_group": "Cmcm", "lattice_lengths_A": [7.368, 6.39, 8.665], "face": "(001)", "cells_in_the_ending": 1, "outer_planes_before_relaxing": "Al, Al₂ at 0.9 Å, Al at 1.7 Å", "on_the_relaxed_bare_face": "each element's outermost atom lies at a depth of 0.0 Å for Al and 3.6 Å for Fe", "bare_work_function_eV": 4.18}, "film": {"formula": "Ni3Sn4", "space_group": "C2/m", "lattice_lengths_A": [12.135, 4.041, 5.201], "face": "(100)", "cells_in_the_ending": 1, "outer_planes_before_relaxing": "Ni, Sn at 0.8 Å, Sn at 2.0 Å, Ni at 2.5 Å", "on_the_relaxed_bare_face": "each element's outermost atom lies at a depth of 0.0 Å for Sn and 0.4 Å for Ni", "note": "The lattice lengths are the unstrained crystal's, and the bare levels the strained film's.", "bare_work_function_eV": 4.34}, "fit": "8 cells of Ni₃Sn₄(100) on 7 of FeAl₆(001), with [001] along [1-30], in 164.8 Å² and 259 atoms; the film is strained by +1.1% and −3.1% in the plane and +1.0% along its normal", "values": {"work_of_separation_J_per_m2": 2.88, "shortest_distance_across_A": 2.32, "contact_potential_eV": 0.15}, "standard_errors": {"work_of_separation_J_per_m2": 0.09, "contact_potential_eV": 0.09}, "definitions": {"work_of_separation_J_per_m2": "The energy to part the interface into two relaxed slabs, with the film still strained.", "shortest_distance_across_A": "The shortest distance between an atom of the substrate and one of the film.", "contact_potential_eV": "The film's work function less the substrate's, on the bare faces that join.", "standard_errors": "Rough allowances for tied endings, a field in a slab, charge in r²SCAN's bands or a semimetal's gap on the k-mesh. They aren't statistical, and leave out the method's own error."}, "search": ["the learned potential PET-MAD, with D3's dispersion, relaxed 126 placings of 9 pairs of endings, and has a work of separation of 3.06 J/m² for this one", "FeAl₆ ends, before relaxing and in one cell of its face, in Al, Al₂ at 0.9 Å, Al at 1.7 Å", "Ni₃Sn₄ ends, before relaxing and in one cell of its face, in Ni, Sn at 0.8 Å, Sn at 2.0 Å, Ni at 2.5 Å"], "other_endings": ["in the same DFT with FeAl₆ ending in Al, FeAl₂ at 1.3 Å, Al at 2.6 Å, which ranks 0.09 J/m² behind: contact potential −0.03 eV and work of separation 2.69 J/m², with a bare work function of 4.36 eV for FeAl₆ and Ni–Fe nearest across (its joined cell's furthest atom, of Ni, moved 1.94 Å; less sure, for a rearranged joined cell and a rearranged bare slab)", "in the same DFT with FeAl₆ ending in Al₂, Al at 0.9 Å, FeAl₂ at 2.2 Å, which ranks 0.22 J/m² behind: contact potential −0.30 eV and work of separation 2.56 J/m², with a bare work function of 4.64 eV for FeAl₆ and Ni–Al nearest across (its joined cell's furthest atom, of Al, moved 1.92 Å; less sure, for a rearranged joined cell, a rearranged bare slab and the start of a reaction or of mixing)", "another pair of endings ties with the first, in this ranking or in the potential's alone, so its values could have come first"], "bonding": "shortest distance across 2.32 Å (Ni–Al, the film's atom first); contacts within 1.17 times their covalent radii and 0.7 Å of both atoms' shortest: Ni–Al 21.2 per nm² at 2.32–2.82 Å, Sn–Al 13.4 per nm² at 2.73–3.01 Å", "structure": {"cell_A": [[-9.063, 4.828, 0.0], [-6.946, -14.483, 0.0], [0.0, 0.0, 38.4]], "symbols": "Fe Al Al Al Al Al Al Fe Al Al Al Al Al Al Fe Al Al Al Al Al Al Fe Al Al Al Al Al Al Fe Al Al Al Al Al Al Fe Al Al Al Al Al Al Fe Al Al Al Al Al Al Fe Al Al Al Al Al Al Fe Al Al Al Al Al Al Fe Al Al Al Al Al Al Fe Al Al Al Al Al Al Fe Al Al Al Al Al Al Fe Al Al Al Al Al Al Fe Al Al Al Al Al Al Fe Al Al Al Al Al Al Fe Al Al Al Al Al Al Fe Al Al Al Al Al Al Fe Al Al Al Al Al Al Fe Al Al Al Al Al Al Fe Al Al Al Al Al Al Fe Al Al Al Al Al Al Sn Sn Ni Ni Sn Sn Ni Sn Sn Ni Ni Sn Sn Ni Sn Sn Ni Ni Sn Sn Ni Sn Sn Ni Ni Sn Sn Ni Sn Sn Ni Ni Sn Sn Ni Sn Sn Ni Ni Sn Sn Ni Sn Sn Ni Ni Sn Sn Ni Sn Sn Ni Ni Sn Sn Ni Sn Sn Ni Ni Sn Sn Ni Sn Sn Ni Ni Sn Sn Ni Sn Sn Ni Ni Sn Sn Ni Sn Sn Ni Ni Sn Sn Ni Sn Sn Ni Ni Sn Sn Ni Sn Sn Ni Ni Sn Sn Ni Sn Sn Ni Ni Sn Sn Ni Sn Sn Ni Ni Sn Sn Ni", "substrate_atoms": 147, "positions_from_the_learned_potential_A": [[-6.39, -9.5, 7.71], [-8.19, -5.2, 7.45], [-10.38, -7.11, 7.45], [-7.81, -7.86, 8.56], [-6.58, -5.62, 9.7], [-10.21, -8.77, 9.7], [-8.98, -6.52, 10.47], [-10.28, -5.01, 11.87], [-8.5, -9.12, 11.83], [-6.47, -7.36, 11.83], [-8.97, -6.53, 13.14], [-10.21, -8.78, 13.95], [-6.58, -5.65, 13.94], [-7.76, -7.96, 14.86], [-6.42, -9.47, 16.11], [-8.21, -5.37, 16.12], [-10.25, -7.1, 16.09], [-7.36, -7.68, 17.49], [-6.81, -5.03, 19.32], [-9.92, -8.96, 18.14], [-8.83, -6.81, 19.4], [-5.7, -4.67, 7.71], [-7.5, -0.38, 7.45], [-9.69, -2.29, 7.45], [-7.12, -3.04, 8.56], [-5.89, -0.79, 9.7], [-9.52, -3.94, 9.7], [-8.29, -1.69, 10.47], [-9.6, -0.18, 11.87], [-7.81, -4.29, 11.83], [-5.78, -2.53, 11.83], [-8.28, -1.7, 13.14], [-9.46, -4.01, 13.95], [-5.89, -0.78, 14.01], [-7.04, -3.12, 14.8], [-5.78, -4.71, 16.09], [-7.61, -0.46, 16.12], [-9.55, -2.3, 15.96], [-7.16, -3.1, 17.41], [-6.27, -0.73, 18.38], [-9.41, -4.2, 18.32], [-8.98, -1.45, 18.45], [-5.01, 0.16, 7.71], [-13.76, -10.03, 7.45], [-9.0, 2.54, 7.45], [-6.43, 1.79, 8.56], [-12.14, -10.45, 9.7], [-8.83, 0.89, 9.7], [-7.6, 3.14, 10.47], [-8.91, 4.64, 11.87], [-7.12, 0.54, 11.83], [-5.09, 2.29, 11.83], [-7.59, 3.12, 13.14], [-8.82, 0.9, 14.04], [-12.09, -10.54, 14.04], [-6.43, 1.78, 15.03], [-5.12, 0.21, 16.27], [-13.84, -10.13, 16.14], [-8.91, 2.57, 16.24], [-6.39, 1.79, 17.69], [-12.07, -10.41, 18.18], [-9.1, 1.24, 18.62], [-7.52, 3.59, 19.41], [-10.58, -4.67, 7.71], [-3.32, -5.2, 7.45], [-5.51, -7.11, 7.45], [-11.99, -3.04, 8.56], [-10.76, -0.79, 9.7], [-5.33, -8.77, 9.7], [-4.1, -6.52, 10.47], [-5.41, -5.01, 11.87], [-12.69, -4.29, 11.83], [-10.66, -2.53, 11.83], [-4.09, -6.53, 13.14], [-5.3, -8.84, 13.91], [-10.76, -0.77, 14.01], [-11.91, -3.09, 14.85], [-10.59, -4.62, 16.06], [-3.32, -5.39, 16.16], [-5.3, -7.16, 15.82], [-11.74, -3.0, 17.59], [-11.41, -0.53, 18.81], [-5.06, -9.08, 18.21], [-4.85, -6.41, 18.29], [-9.89, 0.16, 7.71], [-2.63, -0.38, 7.45], [-4.82, -2.29, 7.45], [-2.24, -3.04, 8.56], [-1.01, -0.79, 9.7], [-4.64, -3.94, 9.7], [-3.41, -1.69, 10.47], [-4.72, -0.18, 11.87], [-2.93, -4.29, 11.83], [-9.97, 2.29, 11.83], [-3.4, -1.7, 13.14], [-4.56, -4.01, 14.03], [-0.95, -0.88, 14.03], [-2.21, -3.08, 15.06], [-10.0, 0.18, 16.49], [-2.65, -0.46, 16.06], [-4.73, -2.19, 16.08], [-2.45, -2.73, 17.75], [-0.85, -0.78, 18.31], [-4.72, -3.9, 18.0], [-4.72, -2.21, 19.9], [-7.08, -14.33, 7.71], [-8.88, -10.03, 7.45], [-11.07, -11.94, 7.45], [-8.5, -12.69, 8.56], [-7.27, -10.45, 9.7], [-3.95, 0.89, 9.7], [-9.67, -11.35, 10.47], [-10.97, -9.84, 11.87], [-2.24, 0.54, 11.83], [-7.16, -12.19, 11.83], [-9.66, -11.36, 13.14], [-3.97, 0.92, 14.03], [-7.21, -10.54, 13.99], [-8.46, -12.75, 14.91], [-7.14, -14.22, 16.2], [-8.95, -10.22, 15.96], [-10.93, -12.02, 16.4], [-8.41, -12.75, 17.6], [-7.48, -10.26, 18.23], [-3.79, 0.33, 18.38], [-9.93, -11.5, 19.22], [-11.27, -9.5, 7.71], [-13.07, -5.2, 7.45], [-6.2, -11.94, 7.45], [-12.68, -7.86, 8.56], [-11.45, -5.62, 9.7], [-15.08, -8.77, 9.7], [-13.85, -6.52, 10.47], [-6.1, -9.84, 11.87], [-13.38, -9.12, 11.83], [-11.35, -7.36, 11.83], [-13.84, -6.53, 13.14], [-15.08, -8.77, 14.01], [-11.42, -5.67, 13.96], [-12.66, -7.93, 14.87], [-11.3, -9.4, 16.09], [-13.12, -5.33, 15.96], [-6.06, -11.93, 16.22], [-12.63, -7.93, 17.55], [-11.51, -5.6, 18.02], [-15.05, -8.34, 18.74], [-12.91, -6.58, 19.87], [-4.77, -6.55, 30.95], [-12.13, -4.93, 30.0], [-5.28, -8.56, 29.22], [-10.27, -3.65, 28.47], [-12.49, -2.42, 28.01], [-10.88, -5.56, 26.85], [-11.22, -3.15, 25.96], [-11.58, -0.7, 25.09], [-9.93, -3.88, 24.01], [-12.19, -2.66, 23.49], [-3.54, -5.02, 22.67], [-12.11, -4.97, 22.16], [-3.96, -7.09, 20.98], [-6.42, -7.51, 19.74], [-9.3, -4.14, 30.95], [-7.6, -7.34, 30.0], [-9.81, -6.14, 29.22], [-5.74, -6.06, 28.47], [-7.96, -4.84, 28.01], [-6.35, -7.98, 26.85], [-6.69, -5.56, 25.96], [-7.04, -3.12, 25.17], [-5.4, -6.3, 23.96], [-7.66, -5.05, 23.46], [-8.04, -2.52, 22.83], [-7.55, -7.32, 22.04], [-8.78, -4.2, 21.13], [-10.68, -5.49, 20.17], [-3.03, -2.93, 30.95], [-10.39, -1.31, 30.0], [-3.54, -4.93, 29.22], [-8.53, -0.03, 28.47], [-10.76, 1.2, 28.01], [-9.15, -1.94, 26.85], [-9.49, 0.48, 25.96], [-9.85, 2.9, 25.07], [-8.14, -0.21, 23.99], [-10.39, 0.94, 23.32], [-1.79, -1.41, 22.6], [-10.27, -1.42, 22.03], [-2.29, -3.43, 20.91], [-4.53, -4.71, 20.14], [-7.56, -0.52, 30.95], [-5.86, -3.72, 30.0], [-8.07, -2.52, 29.22], [-4.0, -2.44, 28.47], [-6.22, -1.22, 28.01], [-4.61, -4.36, 26.85], [-4.95, -1.94, 25.96], [-5.3, 0.51, 25.09], [-3.61, -2.67, 23.95], [-5.82, -1.45, 23.43], [-6.29, 1.02, 22.61], [-5.79, -3.83, 22.16], [-7.02, -0.98, 21.08], [-10.61, -2.64, 19.75], [-1.29, 0.69, 30.95], [-8.65, 2.31, 30.0], [-1.8, -1.31, 29.22], [-6.8, 3.59, 28.47], [-15.97, -9.67, 28.01], [-7.41, 1.68, 26.85], [-7.75, 4.1, 25.96], [-15.08, -7.97, 25.1], [-6.46, 3.36, 23.92], [-8.71, 4.57, 23.34], [-7.05, -12.18, 22.59], [-8.53, 2.22, 21.98], [-0.8, 0.33, 20.96], [-2.67, -1.07, 19.94], [-5.83, 3.1, 30.95], [-4.12, -0.1, 30.0], [-6.34, 1.1, 29.22], [-2.27, 1.18, 28.47], [-11.43, -12.08, 28.01], [-2.88, -0.73, 26.85], [-3.22, 1.68, 25.96], [-10.53, -10.37, 25.07], [-1.92, 0.97, 23.94], [-4.14, 2.19, 23.35], [-11.61, -9.83, 22.59], [-4.01, -0.17, 21.98], [-5.19, 2.69, 20.88], [-7.2, 1.3, 19.96], [-6.5, -10.17, 30.95], [-13.86, -8.55, 30.0], [-7.01, -12.18, 29.22], [-12.01, -7.27, 28.47], [-14.23, -6.05, 28.01], [-12.62, -9.18, 26.85], [-12.96, -6.77, 25.96], [-13.35, -4.34, 25.15], [-11.68, -7.51, 23.96], [-13.95, -6.25, 23.46], [-5.33, -8.57, 22.65], [-13.86, -8.53, 22.1], [-6.06, -10.16, 20.8], [-7.74, -11.84, 19.94], [-11.03, -7.76, 30.95], [-9.33, -10.96, 30.0], [-11.54, -9.76, 29.22], [-7.48, -9.68, 28.47], [-9.7, -8.46, 28.01], [-8.09, -11.6, 26.85], [-8.43, -9.18, 25.96], [-8.81, -6.77, 25.09], [-7.17, -9.88, 23.92], [-9.42, -8.68, 23.28], [-9.84, -6.18, 22.64], [-9.25, -11.0, 21.97], [-10.65, -8.14, 20.88], [-12.95, -8.99, 19.85]], "relaxed_positions_A": [[-6.39, -9.5, 7.71], [-8.19, -5.2, 7.45], [-10.38, -7.11, 7.45], [-7.81, -7.86, 8.56], [-6.58, -5.62, 9.7], [-10.21, -8.77, 9.7], [-8.98, -6.52, 10.47], [-10.28, -5.01, 11.87], [-8.5, -9.12, 11.83], [-6.47, -7.36, 11.83], [-8.97, -6.53, 13.14], [-10.2, -8.78, 13.97], [-6.57, -5.66, 13.96], [-7.77, -7.94, 14.88], [-6.42, -9.47, 16.13], [-8.22, -5.36, 16.13], [-10.26, -7.09, 16.12], [-7.38, -7.66, 17.53], [-6.77, -5.03, 19.51], [-9.93, -8.93, 18.21], [-8.8, -6.8, 19.48], [-5.7, -4.67, 7.71], [-7.5, -0.38, 7.45], [-9.69, -2.29, 7.45], [-7.12, -3.04, 8.56], [-5.89, -0.79, 9.7], [-9.52, -3.94, 9.7], [-8.29, -1.69, 10.47], [-9.6, -0.18, 11.87], [-7.81, -4.29, 11.83], [-5.78, -2.53, 11.83], [-8.28, -1.7, 13.14], [-9.46, -4.0, 13.96], [-5.89, -0.8, 14.02], [-7.05, -3.12, 14.83], [-5.77, -4.7, 16.09], [-7.61, -0.47, 16.15], [-9.55, -2.32, 16.01], [-7.16, -3.14, 17.47], [-6.24, -0.76, 18.43], [-9.41, -4.2, 18.37], [-8.95, -1.44, 18.52], [-5.01, 0.16, 7.71], [-13.76, -10.03, 7.45], [-9.0, 2.54, 7.45], [-6.43, 1.79, 8.56], [-12.14, -10.45, 9.7], [-8.83, 0.89, 9.7], [-7.6, 3.14, 10.47], [-8.91, 4.64, 11.87], [-7.12, 0.54, 11.83], [-5.09, 2.29, 11.83], [-7.59, 3.12, 13.14], [-8.82, 0.9, 14.06], [-12.1, -10.54, 14.05], [-6.43, 1.77, 15.04], [-5.13, 0.2, 16.28], [-13.83, -10.13, 16.15], [-8.93, 2.57, 16.27], [-6.39, 1.77, 17.72], [-12.07, -10.44, 18.21], [-9.13, 1.27, 18.66], [-7.51, 3.54, 19.48], [-10.58, -4.67, 7.71], [-3.32, -5.2, 7.45], [-5.51, -7.11, 7.45], [-11.99, -3.04, 8.56], [-10.76, -0.79, 9.7], [-5.33, -8.77, 9.7], [-4.1, -6.52, 10.47], [-5.41, -5.01, 11.87], [-12.69, -4.29, 11.83], [-10.66, -2.53, 11.83], [-4.09, -6.53, 13.14], [-5.3, -8.83, 13.93], [-10.76, -0.8, 14.02], [-11.92, -3.09, 14.87], [-10.6, -4.63, 16.08], [-3.33, -5.37, 16.18], [-5.3, -7.17, 15.89], [-11.75, -3.01, 17.62], [-11.4, -0.55, 18.84], [-5.07, -9.06, 18.26], [-4.85, -6.42, 18.37], [-9.89, 0.16, 7.71], [-2.63, -0.38, 7.45], [-4.82, -2.29, 7.45], [-2.24, -3.04, 8.56], [-1.01, -0.79, 9.7], [-4.64, -3.94, 9.7], [-3.41, -1.69, 10.47], [-4.72, -0.18, 11.87], [-2.93, -4.29, 11.83], [-9.97, 2.29, 11.83], [-3.4, -1.7, 13.14], [-4.58, -3.98, 14.02], [-0.96, -0.87, 14.04], [-2.21, -3.09, 15.04], [-10.01, 0.19, 16.47], [-2.66, -0.45, 16.09], [-4.75, -2.2, 16.11], [-2.45, -2.74, 17.73], [-0.87, -0.77, 18.35], [-4.72, -3.9, 18.04], [-4.69, -2.22, 19.97], [-7.08, -14.33, 7.71], [-8.88, -10.03, 7.45], [-11.07, -11.94, 7.45], [-8.5, -12.69, 8.56], [-7.27, -10.45, 9.7], [-3.95, 0.89, 9.7], [-9.67, -11.35, 10.47], [-10.97, -9.84, 11.87], [-2.24, 0.54, 11.83], [-7.16, -12.19, 11.83], [-9.66, -11.36, 13.14], [-3.97, 0.92, 14.04], [-7.23, -10.52, 14.0], [-8.47, -12.74, 14.93], [-7.13, -14.22, 16.22], [-8.94, -10.19, 16.02], [-10.94, -12.0, 16.37], [-8.41, -12.72, 17.63], [-7.48, -10.22, 18.31], [-3.76, 0.35, 18.45], [-9.92, -11.47, 19.29], [-11.27, -9.5, 7.71], [-13.07, -5.2, 7.45], [-6.2, -11.94, 7.45], [-12.68, -7.86, 8.56], [-11.45, -5.62, 9.7], [-15.08, -8.77, 9.7], [-13.85, -6.52, 10.47], [-6.1, -9.84, 11.87], [-13.38, -9.12, 11.83], [-11.35, -7.36, 11.83], [-13.84, -6.53, 13.14], [-15.08, -8.76, 14.02], [-11.43, -5.66, 13.97], [-12.66, -7.92, 14.9], [-11.3, -9.4, 16.11], [-13.12, -5.31, 15.99], [-6.07, -11.92, 16.23], [-12.64, -7.94, 17.58], [-11.52, -5.59, 18.07], [-15.05, -8.36, 18.78], [-12.88, -6.62, 19.92], [-4.78, -6.54, 31.02], [-12.14, -4.92, 30.08], [-5.29, -8.54, 29.29], [-10.28, -3.64, 28.55], [-12.5, -2.41, 28.09], [-10.89, -5.55, 26.92], [-11.23, -3.13, 26.03], [-11.59, -0.69, 25.17], [-9.93, -3.89, 24.1], [-12.2, -2.66, 23.59], [-3.52, -5.02, 22.74], [-12.11, -4.98, 22.22], [-3.9, -7.1, 21.05], [-6.4, -7.55, 19.81], [-9.31, -4.13, 31.02], [-7.6, -7.33, 30.08], [-9.82, -6.13, 29.29], [-5.75, -6.05, 28.55], [-7.97, -4.83, 28.09], [-6.36, -7.97, 26.92], [-6.7, -5.55, 26.03], [-7.05, -3.12, 25.26], [-5.41, -6.31, 24.03], [-7.66, -5.05, 23.53], [-8.04, -2.53, 22.91], [-7.55, -7.33, 22.11], [-8.79, -4.18, 21.19], [-10.68, -5.5, 20.22], [-3.04, -2.92, 31.02], [-10.4, -1.3, 30.08], [-3.55, -4.92, 29.29], [-8.54, -0.02, 28.55], [-10.76, 1.21, 28.09], [-9.16, -1.93, 26.92], [-9.49, 0.49, 26.03], [-9.86, 2.91, 25.15], [-8.15, -0.22, 24.06], [-10.38, 0.93, 23.4], [-1.77, -1.42, 22.64], [-10.26, -1.44, 22.11], [-2.25, -3.45, 20.97], [-4.47, -4.71, 20.2], [-7.57, -0.51, 31.02], [-5.87, -3.71, 30.08], [-8.08, -2.51, 29.29], [-4.01, -2.43, 28.55], [-6.23, -1.21, 28.09], [-4.62, -4.34, 26.92], [-4.96, -1.93, 26.03], [-5.31, 0.51, 25.17], [-3.61, -2.67, 24.02], [-5.83, -1.46, 23.52], [-6.29, 1.0, 22.67], [-5.77, -3.83, 22.23], [-7.0, -1.02, 21.15], [-10.6, -2.66, 19.8], [-1.3, 0.7, 31.02], [-8.66, 2.32, 30.08], [-1.81, -1.3, 29.29], [-6.81, 3.61, 28.55], [-15.97, -9.65, 28.09], [-7.42, 1.69, 26.92], [-7.76, 4.11, 26.03], [-15.09, -7.95, 25.17], [-6.47, 3.35, 23.99], [-8.71, 4.58, 23.44], [-7.06, -12.19, 22.64], [-8.51, 2.21, 22.03], [-0.77, 0.33, 21.02], [-2.64, -1.08, 20.0], [-5.83, 3.11, 31.02], [-4.13, -0.09, 30.08], [-6.34, 1.11, 29.29], [-2.28, 1.19, 28.55], [-11.44, -12.07, 28.09], [-2.89, -0.72, 26.92], [-3.23, 1.69, 26.03], [-10.54, -10.36, 25.15], [-1.92, 0.96, 24.01], [-4.15, 2.18, 23.44], [-11.59, -9.85, 22.68], [-3.99, -0.17, 22.06], [-5.19, 2.65, 20.96], [-7.2, 1.23, 19.98], [-6.51, -10.16, 31.02], [-13.87, -8.54, 30.08], [-7.02, -12.16, 29.29], [-12.02, -7.26, 28.55], [-14.24, -6.03, 28.09], [-12.63, -9.17, 26.92], [-12.97, -6.76, 26.03], [-13.36, -4.34, 25.22], [-11.69, -7.51, 24.02], [-13.96, -6.26, 23.52], [-5.32, -8.58, 22.69], [-13.85, -8.55, 22.16], [-6.05, -10.19, 20.85], [-7.72, -11.85, 19.98], [-11.04, -7.75, 31.02], [-9.34, -10.95, 30.08], [-11.55, -9.75, 29.29], [-7.49, -9.67, 28.55], [-9.71, -8.45, 28.09], [-8.1, -11.59, 26.92], [-8.44, -9.17, 26.03], [-8.82, -6.76, 25.16], [-7.17, -9.88, 23.98], [-9.41, -8.69, 23.37], [-9.84, -6.19, 22.68], [-9.25, -11.01, 22.03], [-10.64, -8.19, 20.95], [-12.97, -9.03, 19.88]], "largest_force_eV_per_A": 0.027}, "notes_on_the_results": {"warnings": ["The joined cell has rearranged, moving an atom of Al in FeAl₆ by 1.6 Å and an atom of Ni in Ni₃Sn₄ by 1.7 Å, and another search could end elsewhere.", "Alone, the slab of Ni₃Sn₄ has rearranged, moving an atom of Ni by 2.5 Å. Its bare levels are that slab's, and the work is measured against it."]}, "run_times": ["structure search with the learned potential PET-MAD and D3 (259 atoms): 1,083 s on 16 vCPUs (AMD EPYC).", "r²SCAN+rVV10 relaxation of a slab in our DFT code, 7 runs (112 to 259 atoms): 162 to 1,233 s each on 16 vCPUs (AMD EPYC, Intel Xeon).", "r²SCAN+rVV10 single point of a slab in our DFT code, 3 runs (259 atoms): 307 to 362 s each on 60 vCPUs (Intel Xeon).", "r²SCAN+rVV10 single point of a slab in our DFT code, 4 runs (112 to 147 atoms): 73 to 270 s each on 16 vCPUs (AMD EPYC)."]}